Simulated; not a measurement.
{"formula": "La6CBi2", "space_group": "Fm-3m", "property": "a calculation that gave no result", "of": {"calculation": "magnetocrystalline anisotropy", "settings": {"functional": "r2SCAN", "self-consistent": false}}, "method": {"name": "magnetocrystalline anisotropy, for the crystal as relaxed in r²SCAN+rVV10", "program": "dft"}, "caution": "The crystal's structure or ground state is in some doubt; see the notes after the results.", "structure": {"cell": {"a": 10.227}, "sites": [["La", "24e", 0.247, 0, 0], ["C", "4a", 0, 0, 0], ["Bi", "8c", 0.25, 0.25, 0.25]], "relaxed_in": "r²SCAN+rVV10", "starting_structure": "a calculated one from the Alexandria database"}, "ground_state": {"method": "r²SCAN+rVV10", "program": "dft", "energy_above_hull_meV_per_atom": 74, "magnetic_order": "ferromagnetic", "kind_of_order_is_decided_in_this_method": false}, "notes_on_the_results": {"notes": ["No orbital moments are given, since the spins' response to spin–orbit coupling could not be solved. By its cubic symmetry the crystal has no anisotropy of second order.", "The remaining notes are on the crystal's structure and ground state.", "The magnetic order is undecided, since a rougher run with opposed spins, which are slight within the atomic spheres, ended near or below parallel spins and wasn't followed up. DFT often gives a metal weak moments that the real one lacks, so this one's may not be real."]}, "run_times": {"this_calculation": ["r²SCAN single point with force-theorem magnetic anisotropy, stopped by an error, 2 runs (9 atoms, 5×5×5 k-mesh, spin-polarised): 33 to 36 s each on 16 vCPUs (AMD EPYC)."]}}